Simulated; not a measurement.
{"formula": "Cs3RbMn2Cl9", "space_group": "P-3m1", "property": "magnetic ground state among collinear orders", "method": {"name": "r²SCAN+U+rVV10 (U = 1.7 eV on Mn)", "program": "dft", "known_error": "On oxides and halides with a U in our tests, it told rightly whether a magnet has a net moment or is an antiferromagnet in 158 of 184, missed measured ordered moments by 0.3 μB on average, and gave an order to 10 of 11 that really have none. Its competing phases and elements may have used any of our builds. Put on one zero, their energies agreed within 0.13 meV per atom in nine of ten, but about one magnetic run in fifty ended in another state."}, "notes": ["The moments are spins alone, and a site's is that within a sphere whose radius is about 0.4 of its atom's shortest bond.", "The polarisation is averaged over about 0.1 eV."], "caution": "Some of these results are doubtful; see the notes after them.", "values": {"magnetic_order": "ferromagnetic", "kind_of_order_is_decided_in_this_method": false, "net_moment_μB_per_formula_unit": 9.0, "magnetisation_T": 0.23, "site_moments_μB": {"Mn": 4.18}, "spin_polarisation_at_fermi_level_percent": 100, "whole_band_gap_of_the_insulating_spin_eV": 4.49, "list_of_orders": [{"order": "parallel spins", "energy_meV_per_magnetic_atom": 0}, {"order": "spins opposed in none of the Mn–Mn pairs at 5.13 Å and all at 8.08 Å", "energy_meV_per_magnetic_atom": 1.3}, {"order": "spins opposed in 1/6 of the Mn–Mn pairs at 5.13 Å and 1/3 at 8.08 Å", "energy_meV_per_magnetic_atom": 28}, {"order": "spins opposed in 1/3 of the Mn–Mn pairs at 5.13 Å and 2/3 at 8.08 Å", "energy_meV_per_magnetic_atom": 55}, {"order": "spins opposed in all of the Mn–Mn pairs at 5.13 Å and none at 8.08 Å", "energy_meV_per_magnetic_atom": 190}]}, "structure": {"cell": {"a": 7.279, "c": 9.845}, "sites": [["Cs", "1a", 0, 0, 0], ["Cs", "2d", "1/3", "2/3", 0.3026], ["Rb", "1b", 0, 0, 0.5], ["Mn", "2d", "1/3", "2/3", 0.8503], ["Cl", "3e", 0.5, 0, 0], ["Cl", "6i", 0.1759, 0.8241, 0.715]], "relaxed_in": "r²SCAN+U+rVV10 (U = 1.7 eV on Mn)", "starting_structure": "a calculated one from the Alexandria database"}, "ground_state": {"method": "r²SCAN+U+rVV10", "program": "dft", "energy_above_hull_meV_per_atom": 34}, "notes_on_the_results": {"notes": ["By their coarse meshes of k-points, the list's energies can be several meV off.", "The magnetic order is undecided, since the lowest states are too close to rank with confidence. One of them has opposed spins and no net moment, and the values are for another. The pairs that Cl bridges at over 140° are Mn–Cl–Mn at 5.13 Å (180°).", "This is the lowest state found from nine collinear starts. The list's distances and energies, per Mn, are from rougher runs with fewer k-points, on the structure relaxed from parallel spins. With the full k-points, and relaxed only where that promised a gain, the best other state lies 1.7 meV per Mn higher. The list leaves out further states, from +58 up.", "The electrons with a U may settle in several states, and this is the lowest that a search found in this cell.", "The ground state's Fermi level lies about 0.2 eV below a gap of about 3.3 eV, with 1 hole between them for every 15 atoms. It is a half-metal, with its gap in the minority spin.", "The crystal comes out as a metal with its U, which suits insulators: a U favours moments, and an order of charges or orbitals that would open a gap can be missed."]}}